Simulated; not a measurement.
{"formula": "LiF", "space_group": "Fm-3m", "property": "the electronic and static permittivities, Born charges and optical vibrations at Γ", "method": {"name": "the dielectric response, starting from the crystal as relaxed in r²SCAN+D3", "program": "our DFT code", "run_in": "r²SCAN+D3", "as_run": ["Our DFT code calculated the response to a field and the vibrations at Γ by perturbation theory in r²SCAN+D3, for the relaxed crystal."], "by_quantity": ["birefringence: r²SCAN+D3, of the electrons alone, at long wavelengths; in size", "refractive index: r²SCAN+D3, of the electrons alone, at long wavelengths"], "in_general": "Perturbation theory gives the electronic permittivity and, except in most magnets, the Born charges. Where it can't take the ground state's functional, another stands in. Harmonic vibrations give the ions' part. Against measurements, r²SCAN's electronic permittivity was typically 5% off (HSE06's 2%), at worst 31% high or 66% low, and the top frequency 3%. Across 120 crystals, r²SCAN's static permittivity was typically 4% off below 20, and 21% above. Our DFT code gives the electrons' response and force constants. A repeat uses VASP. Our own scripts take slopes where runs give only forces or Berry phases, impose symmetry and sum rules, find the modes, and apply Gonze and Lee's formulas."}, "notes": ["Our DFT code calculated the response to a field and the vibrations at Γ by perturbation theory in r²SCAN+D3, for the relaxed crystal."], "structure": {"cell": {"a": 3.959}, "sites": [["Li", "4a", 0, 0, 0], ["F", "4b", 0.5, 0.5, 0.5]], "relaxed_in": "r²SCAN+D3", "starting_structure": "a measured one from the Crystallography Open Database"}, "values": {"electronic_permittivity": 2.0, "static_permittivity": 7.9, "refractive_index": 1.414, "birefringence": 0, "lowest_optical_vibration_at_Γ_in_cm⁻¹": 339, "highest_vibration_at_Γ_without_the_longitudinal_shift_in_cm⁻¹": 339, "highest_vibration_at_Γ_with_the_longitudinal_shift_in_cm⁻¹": 673}, "notes_on_the_results": {"notes": ["Electronic permittivity ε∞, with the ions held: 2.00. Well below the gap and above the vibrations, the mean gives a refractive index of 1.414.", "Born charges in e, as means over directions: Li +1.04, F −1.04.", "Static permittivity, with the ions free and the cell held: 7.89. The ions' part comes from the vibration at 339 cm⁻¹, whose kinetic energy is 73% Li and 27% F.", "Optical vibrations at Γ, without the longitudinal shift, in cm⁻¹: 339* (×3). Those marked * are infrared-active. With the field that a long polar wave brings, the highest frequency in any direction is 673 cm⁻¹."]}, "run_times": {"this_calculation": ["Our DFT code, r²SCAN+D3 DFPT Γ-point phonons, permittivity and Born charges with their ground state (2 atoms, 8×8×8 k-mesh): 13 s on 4 vCPUs (Intel Xeon)."]}}